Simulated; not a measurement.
{"formula": "CrVO4", "space_group": "Cmcm", "property": "magnetocrystalline anisotropy and orbital moments", "method": {"name": "r²SCAN with spin–orbit coupling, in the projected form, by second variation, without the spins' canting", "program": "dft", "known_error": "On insulators with first-row d³ or high-spin d⁵ ions in our tests, it missed the measured anisotropy by up to 0.35 meV per magnetic atom. On eight of those in the DFT code, second variation missed by up to 0.13 meV, which was half of that crystal's measured value, and gave the wrong sign for one with a tiny anisotropy. r²SCAN has no unique form for spins that can tilt. On 60 random magnets with small cells, in the DFT code but with older PAW data and coarser k-meshes, the spin–orbit part in its multicollinear form, which we trust less, differed from the projected form's by a median of 21%, and had the other sign for 6."}, "notes": ["Spin–orbit coupling is added to the collinear state by second variation. In r²SCAN the spin moments within atomic spheres are Cr ±2.35 μB. This calculation leaves out the U, so its moments and gap differ from the ground state's. Without spin–orbit coupling, and on a rough k-mesh, the gap is about 2.1 eV.", "The anisotropy is for 0 K, and includes the dipolar energy. We haven't tested the orbital moments against measurements.", "The remaining notes are on the crystal's structure and ground state.", "In our tests on oxides, the gap in r²SCAN with a U missed measured ones by 0.5 eV on average, and was about as often too wide as too narrow.", "r²SCAN+U can choose the wrong magnetic order, or give one to a crystal that really has none."], "caution": "Some of these results are doubtful; see the notes after them.", "structure": {"cell": {"a": 5.57, "b": 8.248, "c": 6.014}, "sites": [["Cr", "4a", 0, 0, 0], ["V", "4c", 0, 0.3561, 0.25], ["O", "8f", 0, 0.2362, 0.0296], ["O", "8g", 0.2349, 0.9787, 0.25]], "relaxed_in": "r²SCAN+U (U = 1 eV on Cr and 1 eV on V)", "starting_structure": "a measured one from the Crystallography Open Database"}, "values": {"anisotropy_constant_MJ_per_m3": 0.054, "anisotropy_energy_meV_per_magnetic_atom": 0.023, "easy_axis": "a", "hard_axis": "c", "direction_is_clear_of_the_known_error": false, "orbital_moments_μB": {"spins along a": {"Cr": -0.026}, "spins along b": {"Cr": -0.025}}}, "ground_state": {"method": "r²SCAN+U", "program": "dft", "energy_above_hull_meV_per_atom": 0, "magnetic_order": "antiferromagnetic"}, "notes_on_the_results": {"notes": ["In the calculated order, spins are opposed in all of the Cr–Cr pairs at 3.01 Å. The real crystal's pattern can be another.", "The easiest direction comes out as a. Spins along b cost 0.0234 meV per magnetic atom more, and along c, the hardest, 0.0772. The barrier between the first two is K = 0.054 MJ/m³. K is less than semilocal functionals usually miss by in an insulator, so which direction is easier isn't settled.", "In meV per magnetic atom, the energy along b less that along a is made of +0.0247 from spin–orbit coupling in second variation and −0.0014 from the dipolar fields between the atoms (without a sample's shape). Half the change in each element's spin–orbit energy is Cr +0.0290, V −0.0018, O −0.0024. That splits what two elements cause together equally between them, and would add up to the first part if second order were exact.", "Orbital moments are means over a site's atoms, projected on orthogonalised (Löwdin) atomic orbitals, in second variation, and positive where parallel to the atom's spin.", "The dipolar part is summed over the spin density of the run without spin–orbit coupling. It leaves out each atom's field on itself, taking an atom to be all the points that lie nearest to it. With touching spheres as the atoms, it would be +0.0028 meV per magnetic atom, in place of −0.0014.", "In its projected form, r²SCAN sees the spin density only along the direction that is being tested, so a tilt of the spins away from that direction has no exchange field. Symmetry lets the spins cant when they lie along some of these directions. The projected form leaves out the energy of that canting, which can exceed the whole anisotropy, and reverse its sign. Second variation in the multicollinear form, which includes canting but can also give an ion a false anisotropy, above all one of spin ½, would make the whole energy along b less that along a +0.0208 meV per magnetic atom, in place of +0.0234.", "The finest k-mesh has 512 points, with a smearing of 0.05 eV. The directions are compared by their free energies at that smearing. The PAW data and the cutoff, of 594 eV, are the defaults of the DFT code."]}, "run_times": {"this_property": ["r²SCAN single point (12 atoms, 64 k-points, spin-polarised): 20 s on 4 vCPUs (Intel Xeon).", "NumPy and SciPy, dipolar sum over the spin density: 9 s on 4 vCPUs (Intel Xeon).", "r²SCAN single point with force-theorem magnetic anisotropy, continued from the converged state, 3 runs (12 atoms, 64 k-points, spin-polarised): from 46 s to 2.7 min (512-point k-mesh for the non-self-consistent bands) on 4 vCPUs (Intel Xeon), summing to 6.0 min.", "Together these used 26 vCPU-minutes."]}}